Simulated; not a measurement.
{"formula": "Ta2NbMn9", "space_group": "P1", "property": "Bader charges", "method": {"name": "r²SCAN, with Bader's analysis of the density", "program": "our DFT code", "known_error": "In our tests on over 100 crystals, our DFT code's and VASP's mean charges of an element differed by 0.01 e in the median, and by about 0.3 e at most, in perchlorates, where our DFT code's match a calculation with all the electrons."}, "notes": ["Sites are numbered by element in the order of the structure's list, and are given only where an element's atoms differ by 0.05 e or more.", "A Bader charge is not an oxidation state: in a salt it's usually smaller, and in an alloy it also counts how the atoms share the space.", "Our own script averages the atoms' charges, and gives any maximum of the density on a bond between two like atoms of a non-metal or metalloid to those atoms.", "Electrons between the atoms, as in an electride, count as an atom's unless the density has a maximum there.", "The values leave out spin–orbit coupling.", "The remaining notes are on the crystal's structure and ground state.", "A non-collinear magnetic order, of which none was calculated, may be lower.", "r²SCAN can give a metal moments that are too large, or that the real one lacks, and can choose the wrong order.", "r²SCAN's large moments on Mn made several metals' volumes over 5% too large in our tests."], "caution": "The crystal's structure or ground state is in some doubt; see the notes after the results.", "values": {"mean_charges_e": {"Ta": 0.66, "Nb": 0.71, "Mn": -0.23}, "charges_of_unlike_sites_e": {"Mn1": 0.29, "Mn2": -0.33, "Mn3": -0.29, "Mn4": -0.31, "Mn5": -0.24, "Mn6": -0.25, "Mn7": -0.35, "Mn8": -0.26, "Mn9": -0.31}, "mean_basin_volumes_Å3": {"Ta": 16.2, "Nb": 16.0, "Mn": 13.4}}, "structure": {"cell": {"a": 4.915, "b": 4.927, "c": 8.031, "alpha": 90.08, "beta": 90.26, "gamma": 119.76}, "sites": [["Ta", "1a", 0, 0, 0], ["Ta", "1a", 0.3318, 0.6674, 0.1328], ["Nb", "1a", 0.3385, 0.6644, 0.5013], ["Mn", "1a", 0.0015, 0.0044, 0.6266], ["Mn", "1a", 0.3367, 0.182, 0.3108], ["Mn", "1a", 0.4734, 0.5274, 0.8128], ["Mn", "1a", 0.4845, 0.0113, 0.8169], ["Mn", "1a", 0.6618, 0.3263, 0.5645], ["Mn", "1a", 0.6621, 0.3389, 0.0637], ["Mn", "1a", 0.842, 0.1815, 0.3096], ["Mn", "1a", 0.8548, 0.7044, 0.3159], ["Mn", "1a", 0.988, 0.5169, 0.8154]], "relaxed_in": "r²SCAN", "starting_structure": "a calculated one, made by putting other elements into a structure from the Materials Project or the Crystallography Open Database and relaxing it with the learned potential PET-OMat"}, "ground_state": {"method": "r²SCAN", "program": "our DFT code", "energy_above_hull_meV_per_atom": 46, "magnetic_order": "ferrimagnetic", "kind_of_order_is_decided_in_this_method": false}, "notes_on_the_results": {"notes": ["The remaining notes are on the crystal's structure and ground state.", "The crystal's relaxation began in space group P3m1 with 12 atoms in the primitive cell, and didn't keep that symmetry.", "The magnetic order is undecided, since the lowest states are too close to rank with confidence."]}, "run_times": {"this_property": ["Our DFT code, r²SCAN single point with Bader charges (12 atoms, 540 k-points, spin-polarised): 3.4 min on 16 vCPUs (AMD EPYC)."]}}